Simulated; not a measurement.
{"formula": "Y2Sc4Te9", "space_group": "P-3c1", "property": "Bader charges", "method": {"name": "r²SCAN+rVV10, with Bader's analysis of the density", "program": "our DFT code", "known_error": "In our tests on over 100 crystals, our DFT code's and VASP's mean charges of an element differed by 0.01 e in the median, and by about 0.3 e at most, in perchlorates, where our DFT code's match a calculation with all the electrons."}, "notes": ["A Bader charge is not an oxidation state: in a salt it's usually smaller, and in an alloy it also counts how the atoms share the space.", "Our own script averages the atoms' charges, and gives any maximum of the density on a bond between two like atoms of a non-metal or metalloid to those atoms.", "The values leave out spin–orbit coupling.", "The remaining notes are on the crystal's structure and ground state.", "Without spin–orbit coupling, a narrow gap in r²SCAN+rVV10 of a compound of Sb, Te, Hg or Tl can be too wide as well as too narrow.", "With spin–orbit coupling a gap in r²SCAN+rVV10 is usually too narrow, so it needn't be nearer the real one than the gap without."], "caution": "The crystal's structure or ground state is in some doubt; see the notes after the results.", "values": {"mean_charges_e": {"Y": 1.85, "Sc": 1.7, "Te": -1.17}, "mean_basin_volumes_Å3": {"Y": 16.3, "Sc": 11.9, "Te": 44.1}}, "structure": {"cell": {"a": 7.372, "c": 20.285}, "sites": [["Y", "4c", 0, 0, 0.1568], ["Sc", "4d", "1/3", "2/3", 0.0065], ["Sc", "4d", "1/3", "2/3", 0.3267], ["Te", "6f", 0.3308, 0, 0.25], ["Te", "12g", 0.014, 0.361, 0.9178]], "relaxed_in": "r²SCAN+rVV10", "starting_structure": "a calculated one from the Alexandria database"}, "ground_state": {"method": "r²SCAN+rVV10", "program": "our DFT code", "energy_above_hull_meV_per_atom": 52, "magnetic_order": "none"}, "notes_on_the_results": {"notes": ["The remaining notes are on the crystal's structure and ground state.", "The ground state's band edges weren't searched for again with spin–orbit coupling, so its gap with that may be too wide."]}, "run_times": {"this_property": ["Our DFT code, r²SCAN+rVV10 single point with Bader charges (30 atoms, 50 k-points): 30 s on 16 vCPUs (AMD EPYC)."]}}